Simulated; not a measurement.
{"subject": "Diffusion of one Sb adatom on Co(10-10)", "series": ["Adatoms on Co(10-10), in which the adatom changes", "Sb adatoms on metals' hcp (10-10) faces, in which the substrate's metal changes"], "substrate": "The cell has Co₆₄ and one adatom, in 10.06 × 8.18 Å at 90°, and is 23.1 Å high. It was cut from the hcp crystal (a = 2.516 Å in RPBE, and r²SCAN+rVV10's c/a of 1.626), with close-packed rows along x, and its lowest 24 atoms are held. In RPBE the slab's moments of over 0.3 μB are all parallel. The clean slab was relaxed in each semilocal method, also from one random shake, which found nothing lower by over 0.02 eV. No other reconstruction was tried, whatever the real face does.", "method": {"RPBE": "Plane-wave PAW in the DFT code, with a cutoff of 420 eV (the middle of a smooth one), 3 × 4 k-points shifted off Γ, Gaussian smearing of 0.15 eV extrapolated to zero, and a dipole correction. Spin is collinear, with a free moment. Each site and saddle is converged to 0.03 eV/Å on DFT's own forces, and each saddle's DFT curvature along its path is negative or nearly zero, unless a doubt says otherwise. Forces had an SCF tolerance of 1e-6 eV an atom, which is looser than the default. Each energy had the default, and the program's search for lower electronic states. In a magnetic slab that search keeps the order of the slab's moments.", "r²SCAN+rVV10": "Converged in the same way at its own lattice constant (-2.1%), with a cutoff of 510 eV. Its points began at RPBE's, and it had no search of its own for other sites or paths.", "search": "The learned potential PET-OMat-S v1.0.0, corrected to this case's 25 RPBE points, proposed the structures. From 8 unlike places it found 1 site and traced 2 paths between sites, and 1 exchange with one surface atom, of which DFT followed the lowest if it came within about 0.6 eV of the hops. Every energy here is DFT's, but which sites a saddle joins, and the stability of each point in other directions, rest on that corrected potential.", "left_out": "The energies have no zero-point or thermal part, and no spin–orbit coupling. The cell is neutral, and the surface has no defects but those named."}, "known_errors": ["Against 87 measured barriers on flat faces, mostly of metals, r²SCAN+rVV10's median error is 26% (0.08 eV), more often too high than too low, which misses our mark of 20%. Between cases that share an adatom or a substrate and differ by over 0.1 eV, it has the right order in 169 of 186 pairs, with a mean error of 47% of the mean difference. The measurements have errors too, and those of different laboratories sometimes differ severalfold. On the 67 that all three have, the median errors are 25% in r²SCAN+rVV10, 26% in PBEsol and 19% in RPBE.", "Against 26 measured adsorption energies of metal atoms, nearly all on metals, r²SCAN+rVV10's median error is 26% (0.53 eV; always guessing the measured median gives 15%), and it binds too strongly in 21. That misses our mark of 10%.", "A harder search from other starts, begun on another potential, was made for 24 random cases of this sort. It changed none of 31 barriers by over 0.03 eV, and 2 more had a value in only one of the searches. Rearranged structures are only met by chance, and it met one over 0.1 eV below the usual search's lowest in 1 of those cases. In one its lowest site was 1.6 eV (20%) higher.", "In 15 random cases on flat metals, two more layers with a finer k-mesh and more vacuum changed barriers by a mean of 0.01 eV (2% of their mean size) and at most 0.03 eV, and adsorption energies by a mean of 0.04 eV (1% or less of their mean size) and at most 0.14 eV. In 1 case the larger cell gave no barrier. In one more the two cells' lowest sites were unlike structures, 2.8 eV apart.", "In 11 random cases on flat metals, a wider cell changed barriers by a mean of 0.01 eV (3% of their mean size) and at most 0.07 eV, and adsorption energies by a mean of 0.04 eV (1% of their mean size) and at most 0.11 eV. In one more the two cells' lowest sites were unlike structures, 1.1 eV apart."], "meanings": "An adsorption energy is from the clean slab and the free atom, and is negative where the atom binds. A barrier for hopping is the highest saddle on the lowest route that was found from the adatom's lowest site to a copy of it, less that site's energy. A structure counts as rearranged, and not as a site, if an atom of the slab has left its place, or if the adatom lies over 2 Å below where it would touch the slab from above (by covalent radii). In an exchange the adatom takes a surface atom's place, and that atom becomes the adatom. Its barrier also counts from the lowest site.", "doubts": ["Some of these results are doubtful; see the notes after them."], "energies_eV": {"barrier for hopping, in the easiest direction": {"RPBE": 0.218, "r²SCAN+rVV10": 0.079}, "barrier for hopping, in any other direction": {"RPBE": 0.952, "r²SCAN+rVV10": 1.062}, "barrier for exchange with a surface atom": {"RPBE": 1.237, "r²SCAN+rVV10": 1.086}, "adsorption energy": {"RPBE": -3.787, "r²SCAN+rVV10": -4.397}, "energy after an exchange, from the adatom's lowest site": {"RPBE": 1.015}}, "rates_per_second": {"about": "At 25, 100, 250 and 400 °C, for crossing one copy of that saddle from the site that its barrier counts from, by transition-state theory with no tunnelling or recrossing. Every method takes RPBE's prefactors, which treat the adatom alone, on a held slab, as a quantum harmonic oscillator. The prefactors haven't been checked against measurements, and an error of 0.1 eV in a barrier changes a rate 49-fold at 25 °C and 5.6-fold at 400 °C.", "hopping, in the easiest direction": {"prefactor": "3.1e12, 3.1e12, 3.1e12, 3.1e12 (from vibrations of 1.7, 2.6 and 4.4 THz at the site, and 1.4 and 4.4 THz across the saddle)", "note": "The barrier is under 3 kT from 100 °C in r²SCAN+rVV10. The motion is then no longer by separate hops, and the rate is only a scale.", "RPBE": "6.5e8, 3.5e9, 2.5e10, 7.2e10", "r²SCAN+rVV10": "1.4e11, 2.7e11, 5.4e11, 8.0e11"}, "hopping, in any other direction": {"prefactor": "1.6e12, 1.6e12, 1.6e12, 1.6e12 (from vibrations of 1.7, 2.6 and 4.4 THz at the site, and 2.5 and 4.8 THz across the saddle)", "RPBE": "1.3e-4, 2.2e-1, 1.1e3, 1.2e5", "r²SCAN+rVV10": "1.8e-6, 7.3e-3, 9.4e1, 1.8e4"}, "exchange with a surface atom": {"prefactor": "3.1e12, 3.1e12, 3.1e12, 3.1e12 (assumed to be that for hopping in the easiest direction, so these rates may be tenfold off or more)", "RPBE": "3.8e-9, 6.1e-5, 3.8e0, 1.7e3", "r²SCAN+rVV10": "1.4e-6, 6.7e-3, 1.1e2, 2.3e4"}}, "routes_in_RPBE": {"barrier for hopping, in the easiest direction": "The route runs along the close-packed rows. On the corrected potential the route has 1 move, of 2.5 Å, and advances by (2.5, 0.0) Å.", "barrier for hopping, in any other direction": "The route runs across the close-packed rows. On the corrected potential the route has 1 move, of 4.1 Å, and advances by (0.0, 4.1) Å.", "barrier for exchange with a surface atom": "On the corrected potential the Co atom that is pushed out ends 4.5 Å from where the adatom was, across the close-packed rows."}, "sites_and_saddles_in_RPBE": {"lowest site": {"place": "a long bridge, in the trough", "nearest_neighbours_A": "2 Co at 2.61, 2 Co at 2.62", "height_over_the_clean_slab's_outermost_atom_A": 1.61, "most_displaced_atom_of_the_slab": "Co, by 0.06 Å", "adatom's_Bader_charge_e": 0.01, "adatom's_Hirshfeld_moment_muB_along_the_top_layer's": -0.12, "change_in_the_work_function_eV": -0.05, "atoms_around_the_adatom_A": "Sb 0.00 0.00 0.00; Co 1.31 0.00 -2.26; Co -1.31 0.00 -2.26; Co 0.00 2.08 -1.60; Co 0.00 -2.08 -1.60; Co 2.52 2.04 -1.59; Co -2.52 2.04 -1.59; Co 2.52 -2.04 -1.59; Co -2.52 -2.04 -1.59"}, "saddle of the hop in the easiest direction": {"energy_over_the_lowest_site_eV": 0.218, "place": "a hollow of the trough", "nearest_neighbours_A": "1 Co at 2.48, 4 Co at 2.85", "height_over_the_clean_slab's_outermost_atom_A": 1.65, "most_displaced_atom_of_the_slab": "Co, by 0.20 Å", "adatom's_Bader_charge_e": -0.04, "adatom's_Hirshfeld_moment_muB_along_the_top_layer's": -0.11, "change_in_the_work_function_eV": -0.01, "adatom's_rough_share_of_the_motion_along_the_path": 0.92, "atoms_around_the_adatom_A": "Sb 0.00 0.00 0.00; Co 0.00 0.00 -2.48; Co 1.25 -2.01 -1.58; Co -1.25 -2.01 -1.58; Co 1.25 2.01 -1.58; Co -1.25 2.01 -1.58; Co 2.52 0.00 -2.25; Co -2.52 0.00 -2.25"}, "saddle of the hop in another direction": {"energy_over_the_lowest_site_eV": 0.952, "place": "a short bridge, on a row", "nearest_neighbours_A": "2 Co at 2.45", "height_over_the_clean_slab's_outermost_atom_A": 2.06, "most_displaced_atom_of_the_slab": "Co, by 0.06 Å", "adatom's_Bader_charge_e": 0.08, "adatom's_Hirshfeld_moment_muB_along_the_top_layer's": -0.1, "change_in_the_work_function_eV": -0.06, "adatom's_rough_share_of_the_motion_along_the_path": 0.96, "atoms_around_the_adatom_A": "Sb 0.00 0.00 0.00; Co -1.32 0.00 -2.07; Co 1.32 0.00 -2.07; Co 0.00 -2.04 -2.64; Co 0.00 2.04 -2.64; Co 0.00 0.00 -4.15"}, "saddle of the exchange": {"energy_over_the_lowest_site_eV": 1.237, "nearest_neighbours_A": "1 Co at 2.55, 2 Co at 2.59, 2 Co at 2.97", "height_over_the_clean_slab's_outermost_atom_A": 1.42, "most_displaced_atom_of_the_slab": "Co, by 1.62 Å, with its neighbours 2 Co at 2.27, 1 Sb at 2.55 Å", "adatom's_Bader_charge_e": -0.07, "adatom's_Hirshfeld_moment_muB_along_the_top_layer's": -0.08, "change_in_the_work_function_eV": -0.15, "adatom's_rough_share_of_the_motion_along_the_path": 0.41, "atoms_around_the_adatom_A": "Sb 0.00 0.00 0.00; Co 0.00 -2.52 -0.43; Co -1.30 0.86 -2.07; Co 1.30 0.86 -2.07; Co -2.34 -1.23 -1.34; Co 2.35 -1.23 -1.34; Co 0.00 2.90 -1.36; Co -1.25 -1.24 -3.48; Co 1.25 -1.24 -3.48; Co -2.52 2.86 -1.41; Co 2.52 2.86 -1.41; Co -1.31 -3.33 -2.09; Co 1.31 -3.33 -2.09"}, "end of the exchange": {"energy_over_the_lowest_site_eV": 1.015, "nearest_neighbours_A": "1 Co at 2.66, 2 Co at 2.67, 2 Co at 2.68, 1 Co at 2.90, 1 Co at 2.94, 1 Co at 3.08, 1 Co at 3.09", "height_over_the_clean_slab's_outermost_atom_A": 0.75, "most_displaced_atom_of_the_slab": "Co, by 2.77 Å, with its neighbours 1 Co at 2.24, 1 Co at 2.29, 1 Co at 2.39, 1 Sb at 2.68 Å", "place": "in the place of the atom that it pushed out", "adatom's_Bader_charge_e": -0.08, "adatom's_Hirshfeld_moment_muB_along_the_top_layer's": 0.01, "change_in_the_work_function_eV": -0.34, "atoms_around_the_adatom_A": "Sb 0.00 0.00 0.00; Co 1.31 1.86 -1.39; Co 2.56 -0.18 -0.73; Co -1.32 1.87 -1.39; Co -2.57 -0.18 -0.72; Co -0.16 -2.62 0.54; Co 1.27 -2.24 -1.33; Co -1.33 -2.22 -1.39; Co 1.25 -0.21 -2.81; Co -1.26 -0.19 -2.82; Co 0.01 3.77 -0.79; Co 0.00 1.86 -3.55; Co -0.01 -2.22 -3.56"}}, "clean_surface": {"work_function_eV": {"RPBE": 4.54, "r²SCAN+rVV10": 4.82}, "top_layer's_d_band_centre_from_the_Fermi_level_eV": {"RPBE": {"Co": -1.37}}, "largest_Hirshfeld_moment_of_an_atom_muB": {"RPBE": 1.88, "r²SCAN+rVV10": 1.96}}, "free_atom": {"moment_muB": {"RPBE": 3.0, "r²SCAN+rVV10": 3.0}}, "notes_on_the_results": {"doubts": ["For the lowest site, the program warned in r²SCAN+rVV10 that it couldn't confirm the electronic state as the lowest."]}, "run_times": ["r²SCAN+rVV10 relaxation of a bulk metal in the DFT code (2 atoms): 14 s on 8 vCPUs (AMD EPYC).", "r²SCAN+rVV10 relaxation of a clean slab (64 atoms): 392 s on 16 vCPUs (AMD EPYC).", "RPBE relaxation of a bulk metal in the DFT code (2 atoms): 13 s on 8 vCPUs (AMD EPYC).", "RPBE relaxation of a clean slab, 2 runs (64 atoms): 38 to 169 s each on 16 vCPUs (AMD EPYC).", "search for sites and paths on the learned potential PET-OMat-S v1.0.0 (65 atoms): 79 s on 8 vCPUs (AMD EPYC).", "RPBE single points that steer the search in the DFT code, 5 runs (65 atoms): 12 to 20 s each on one H100.", "search for sites and paths on the learned potential PET-OMat-S v1.0.0, corrected to the DFT points so far, 3 runs (65 atoms): 115 to 185 s each on 8 vCPUs (AMD EPYC).", "RPBE points that settle a minimum, and its search for lower states, in the DFT code, 3 runs (65 atoms): 35 to 41 s each on one H100.", "RPBE points that settle a saddle, and its search for lower states, in the DFT code, 3 runs (65 atoms): 40 to 45 s each on one H100.", "RPBE single point of a clean slab, with the search for lower states, in the DFT code (64 atoms): 175 s on 16 vCPUs (AMD EPYC).", "RPBE states of a free atom in the DFT code (1 atoms): 14 s on 8 vCPUs (AMD EPYC).", "RPBE single points for the adatom's vibrations in the DFT code, 3 runs (65 atoms): 25 to 28 s each on one H100.", "r²SCAN+rVV10 single point of a clean slab, with the search for lower states, in the DFT code (64 atoms): 408 s on 16 vCPUs (AMD EPYC).", "r²SCAN+rVV10 states of a free atom in the DFT code (1 atoms): 122 s on 8 vCPUs (AMD EPYC).", "r²SCAN+rVV10 points that settle a minimum, and its search for lower states, in the DFT code (65 atoms): 40 s on one H100.", "r²SCAN+rVV10 points that settle a saddle, and its search for lower states, in the DFT code, 3 runs (65 atoms): 40 to 59 s each on one H100."]}